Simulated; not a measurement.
{"material": "amorphous SiO₂/largely crystalline HfO₂ with an oxide layer of 75% In and 25% Ta", "family": "dipole layers between amorphous silica and largely crystalline hafnia", "design": {"dopant": "Ta", "codopant": "In", "share": 75}, "added_cations_1e14_per_cm2": {"In": 5.44, "Ta": 1.81}, "method": "Learned potentials made this structure. NEP89 quenched the two films, and PET-MAD relaxed them, and then, with every mass set to 25 u, melted the middle of the stack at 5000 K, held it at 3200 K for 4.5 ps, cooled it to 1400 K in 9 ps and then to 100 K, and relaxed it. r²SCAN at 500 eV (PAW, Γ point, dipole correction) then relaxed it for up to 12 steps, towards 0.12 eV/Å. Atoms tagged 0 stayed where the potentials put them, and those tagged 2 moved as one body. The undoped stacks' and crystalline oxides' values were calculated beforehand in the DFT code, with the same PAW files. A threshold shift is the vacuum step of a blank, which is the same stack with a layer of HfO₂, less this stack's.", "check_against_measurements": "This method missed its check: for six elements, differences between mean shifts were 0.32 V off, where 0.25 was allowed and predicting no change gives 0.44. That supports a large change's direction, and not its size. The other quantities are unchecked. No measured shift was compared for In.", "limits": "There is no silicon channel, gate metal or fixed charge, and the layer was put at the interface by hand. The potentials have no explicit long-range electrostatics. PET-MAD's energies favour large dipoles more than r²SCAN's do, so it probably exaggerates differences between layers. The slab's free faces can set its gap. The melt's height is fixed by an assumed volume for each oxide, which the added thickness mostly repeats.", "note": "This is one small glass. Its step scatters from glass to glass by 0.6 to 1.2 V, depending on the layer, so only the mean of many is a prediction. A state's shares are as the DFT code divides it among the atoms, and another division would give other shares.", "zero_of_the_shifts": "The blank only adds HfO₂ to HfO₂, which should shift nothing, yet its vacuum step lies 0.26 ± 0.05 V from that of the stack with no layer, for an unknown cause. So the zero of these shifts is unsure by about that much, and those from the blank were mostly more negative than the measured ones. This layer's mean shift is negative from the blank and positive from the stack with no layer, so the calculation doesn't show which way it moves a threshold.", "threshold_shift_of_all_cells_V": {"mean": -0.159, "standard_error": 0.066, "cells": 127, "mean_from_the_stack_with_no_layer": 0.106}, "r2SCAN": {"vacuum_step_hafnia_less_silica_eV": -0.844, "slab_gap_eV": 2.664, "highest_filled_state_shares": {"O": 0.94, "Si": 0.0, "Hf": 0.04, "Ta": 0.0, "In": 0.01}, "lowest_empty_state_shares": {"O": 0.51, "Si": 0.04, "Hf": 0.03, "Ta": 0.0, "In": 0.42}, "threshold_shift_V": -1.083, "largest_force_left_eV_per_angstrom": 0.079, "dopants": {"In": {"effective_coordination_number": 4.6, "oxygen_bond_angstrom": 2.111, "share_of_its_oxygens_on_Si": 0.32, "share_of_its_oxygens_on_Hf": 0.76}, "Ta": {"effective_coordination_number": 4.57, "oxygen_bond_angstrom": 1.902, "share_of_its_oxygens_on_Si": 0.4, "share_of_its_oxygens_on_Hf": 0.5}}, "Si_O_Si_bridges": 41, "oxygens_on_one_Si": 14, "O_O_bonds": 0}, "structure_from_the_learned_potentials": {"cell_angstrom": [10.5, 10.5, 29.0], "elements": "O O O O Si O O Si Si Si O O Si O O O O Si Si O O O O O Si Si O Si O O O O O Si Si Si O Si Si Si Si O O O O O O Si O O O O O O O O O O Si Si Si O O Si O O Si O O O Si O O O O O Hf O O Hf O O O O Hf O O O O O O O Hf O Hf O Hf O O Hf O O Hf Hf Hf Hf O Hf Hf O O Hf O O Hf O O O O O O Hf Hf O Hf O O O O O Hf Hf Hf O O Hf O Hf O O Hf O O O O Ta In O In Ta O O In In O In O O O In O O O O O O", "tags": "1011010000011000100100010110010101111111100011011001010111101110100100012111122221221221111122111222111211122112121221212111211212122222122112221111111111111111111111", "positions_angstrom": [[4.44, 7.188, 11.414], [8.428, 9.501, 7.334], [1.264, 2.522, 9.525], [9.176, 8.455, 15.566], [6.46, 1.243, 5.857], [6.936, 7.197, 16.006], [7.334, 5.438, 5.574], [0.918, 10.482, 6.372], [5.293, 10.36, 8.102], [8.407, 6.592, 6.033], [3.147, 2.494, 5.94], [3.777, 7.5, 17.987], [6.107, 9.651, 13.188], [2.041, 4.934, 5.911], [6.105, 4.55, 7.824], [6.341, 0.931, 7.45], [5.384, 0.132, 9.694], [0.314, 2.493, 8.184], [7.405, 8.448, 8.029], [2.07, 6.338, 10.547], [0.814, 1.424, 7.094], [8.409, 8.034, 5.202], [5.873, 8.886, 7.641], [5.001, 5.098, 10.131], [0.693, 5.272, 6.778], [7.939, 9.263, 10.828], [5.116, 1.752, 11.869], [3.574, 0.929, 5.986], [9.287, 2.164, 8.577], [4.969, 2.626, 9.392], [3.861, 0.274, 7.461], [4.492, 9.803, 13.094], [2.281, 0.068, 5.474], [1.269, 9.217, 9.178], [10.442, 9.44, 15.226], [5.314, 5.806, 11.535], [6.914, 6.184, 11.671], [0.738, 6.452, 9.585], [8.742, 1.516, 9.987], [7.682, 7.195, 12.703], [2.949, 7.653, 10.96], [7.872, 6.982, 7.525], [10.147, 10.115, 5.423], [5.003, 0.852, 5.187], [6.862, 10.015, 11.8], [0.26, 8.017, 9.642], [0.218, 3.897, 7.443], [5.684, 1.599, 10.404], [2.767, 8.67, 9.673], [9.927, 5.966, 6.007], [1.153, 6.205, 8.006], [6.262, 3.066, 14.537], [7.592, 0.254, 5.197], [2.329, 8.341, 12.31], [3.555, 4.084, 7.951], [7.277, 2.027, 10.363], [4.954, 5.082, 15.464], [8.649, 8.191, 11.843], [0.94, 1.507, 10.784], [6.264, 4.364, 6.192], [4.947, 4.049, 14.24], [1.04, 0.048, 10.066], [10.114, 5.494, 10.267], [4.898, 4.13, 8.865], [9.865, 1.889, 11.13], [6.743, 2.852, 5.743], [3.355, 4.049, 6.325], [1.692, 1.623, 12.202], [0.94, 9.397, 7.576], [4.732, 4.597, 5.637], [8.635, 9.6, 5.725], [7.361, 8.361, 9.636], [4.586, 9.594, 21.997], [6.015, 0.244, 19.413], [3.912, 7.67, 14.882], [3.15, 5.329, 17.399], [8.895, 6.292, 15.996], [7.355, 0.848, 23.757], [2.058, 9.592, 21.791], [0.815, 2.594, 23.379], [7.355, 7.85, 23.769], [6.276, 8.005, 19.471], [7.355, 4.343, 23.763], [4.912, 4.348, 23.805], [7.146, 9.18, 16.044], [4.912, 7.842, 23.808], [4.591, 2.596, 21.992], [8.68, 7.594, 20.227], [8.754, 1.773, 15.449], [6.164, 3.972, 19.708], [0.996, 4.69, 18.975], [2.992, 2.666, 17.766], [6.06, 2.595, 23.386], [9.834, 9.594, 22.0], [4.932, 6.81, 16.495], [2.803, 9.973, 18.105], [2.196, 2.605, 19.697], [4.913, 0.847, 23.808], [7.306, 6.103, 21.808], [6.059, 9.594, 23.389], [0.168, 5.565, 16.078], [8.667, 4.674, 20.183], [10.368, 1.931, 14.273], [0.81, 6.095, 23.382], [10.041, 5.999, 19.516], [4.607, 9.212, 18.839], [7.963, 4.523, 16.093], [3.472, 7.845, 22.277], [6.055, 6.096, 23.389], [1.24, 8.509, 14.938], [8.686, 6.272, 18.066], [8.719, 7.846, 22.29], [0.72, 1.728, 18.722], [7.305, 9.596, 21.804], [7.044, 5.954, 19.581], [4.589, 6.097, 21.989], [10.168, 4.348, 23.81], [9.985, 3.589, 13.374], [2.108, 7.848, 23.755], [7.98, 9.964, 17.67], [9.835, 6.098, 21.996], [2.737, 6.266, 19.254], [6.919, 2.12, 19.474], [3.164, 0.974, 20.204], [3.475, 4.346, 22.274], [8.465, 0.896, 20.123], [2.812, 0.212, 14.787], [2.062, 2.597, 21.791], [5.386, 9.07, 16.945], [2.109, 4.342, 23.748], [7.792, 9.403, 19.674], [3.477, 0.845, 22.274], [8.723, 4.347, 22.289], [10.168, 0.846, 23.808], [9.838, 2.598, 21.996], [0.814, 9.592, 23.381], [10.03, 9.694, 19.215], [8.726, 0.846, 22.286], [2.108, 0.843, 23.745], [8.305, 2.349, 17.991], [9.636, 0.778, 18.076], [2.059, 6.101, 21.795], [10.166, 7.843, 23.813], [7.311, 2.601, 21.802], [5.932, 2.451, 17.398], [2.888, 8.887, 14.054], [2.258, 0.922, 16.735], [6.556, 8.07, 13.474], [1.502, 4.219, 16.814], [7.335, 2.838, 16.104], [4.997, 4.875, 12.811], [1.045, 7.345, 19.317], [4.674, 3.977, 18.082], [3.583, 1.448, 13.126], [10.242, 10.443, 13.972], [1.518, 9.417, 19.707], [3.422, 8.05, 20.222], [3.376, 4.368, 20.055], [8.771, 10.394, 10.054], [9.69, 5.068, 12.158], [3.644, 3.11, 14.281], [5.818, 5.756, 18.02], [8.679, 6.272, 13.609], [1.098, 2.466, 15.721], [0.244, 10.423, 16.521], [6.663, 10.378, 14.518]]}, "structure_after_r2SCAN": {"cell_angstrom": [10.5, 10.5, 29.0], "elements": "O O O O Si O O Si Si Si O O Si O O O O Si Si O O O O O Si Si O Si O O O O O Si Si Si O Si Si Si Si O O O O O O Si O O O O O O O O O O Si Si Si O O Si O O Si O O O Si O O O O O Hf O O Hf O O O O Hf O O O O O O O Hf O Hf O Hf O O Hf O O Hf Hf Hf Hf O Hf Hf O O Hf O O Hf O O O O O O Hf Hf O Hf O O O O O Hf Hf Hf O O Hf O Hf O O Hf O O O O Ta In O In Ta O O In In O In O O O In O O O O O O", "tags": "1011010000011000100100010110010101111111100011011001010111101110100100012111122221221221111122111222111211122112121221212111211212122222122112221111111111111111111111", "positions_angstrom": [[4.44, 7.26, 11.314], [8.428, 9.501, 7.334], [1.259, 2.535, 9.52], [9.206, 8.533, 15.301], [6.46, 1.243, 5.857], [6.975, 7.292, 15.821], [7.334, 5.438, 5.574], [0.918, 10.482, 6.372], [5.293, 10.36, 8.102], [8.407, 6.592, 6.033], [3.147, 2.494, 5.94], [3.762, 7.707, 17.633], [6.115, 9.785, 13.03], [2.041, 4.934, 5.911], [6.105, 4.55, 7.824], [6.341, 0.931, 7.45], [5.362, 0.139, 9.686], [0.314, 2.493, 8.184], [7.405, 8.448, 8.029], [2.062, 6.346, 10.515], [0.814, 1.424, 7.094], [8.409, 8.034, 5.202], [5.873, 8.886, 7.641], [4.995, 5.133, 10.095], [0.693, 5.272, 6.778], [8.011, 9.291, 10.764], [5.167, 1.764, 11.856], [3.574, 0.929, 5.986], [9.287, 2.164, 8.577], [4.975, 2.635, 9.397], [3.861, 0.274, 7.461], [4.506, 9.834, 12.897], [2.281, 0.068, 5.474], [1.284, 9.228, 9.161], [10.485, 9.489, 14.949], [5.312, 5.892, 11.465], [6.896, 6.296, 11.595], [0.728, 6.471, 9.562], [8.753, 1.504, 9.965], [7.687, 7.285, 12.624], [2.944, 7.676, 10.86], [7.872, 6.982, 7.525], [10.147, 10.115, 5.423], [5.003, 0.852, 5.187], [6.934, 10.097, 11.673], [0.271, 8.042, 9.642], [0.218, 3.897, 7.443], [5.704, 1.597, 10.383], [2.79, 8.654, 9.549], [9.927, 5.966, 6.007], [1.153, 6.205, 8.006], [6.344, 3.115, 14.251], [7.592, 0.254, 5.197], [2.288, 8.429, 12.145], [3.555, 4.084, 7.951], [7.29, 2.012, 10.326], [5.122, 5.063, 15.403], [8.709, 8.241, 11.791], [0.945, 1.511, 10.764], [6.264, 4.364, 6.192], [5.027, 4.097, 14.124], [1.109, 0.054, 10.07], [10.081, 5.515, 10.182], [4.898, 4.13, 8.865], [9.866, 1.846, 11.122], [6.743, 2.852, 5.743], [3.355, 4.049, 6.325], [1.667, 1.705, 12.193], [0.94, 9.397, 7.576], [4.732, 4.597, 5.637], [8.635, 9.6, 5.725], [7.376, 8.364, 9.626], [4.667, 9.747, 21.646], [6.09, 0.391, 19.099], [3.934, 7.603, 14.562], [3.179, 5.498, 17.049], [8.919, 6.37, 15.754], [7.436, 1.0, 23.406], [2.138, 9.745, 21.44], [0.896, 2.747, 23.028], [7.435, 8.003, 23.417], [6.353, 8.178, 19.131], [7.435, 4.496, 23.412], [4.992, 4.501, 23.454], [7.19, 9.286, 15.766], [4.992, 7.995, 23.457], [4.671, 2.749, 21.641], [8.76, 7.745, 19.882], [8.856, 1.758, 15.241], [6.265, 4.114, 19.337], [1.068, 4.824, 18.647], [3.086, 2.831, 17.432], [6.14, 2.748, 23.034], [9.914, 9.746, 21.649], [4.962, 6.948, 16.247], [2.849, 10.109, 17.81], [2.281, 2.763, 19.349], [4.994, 1.0, 23.457], [7.387, 6.256, 21.456], [6.139, 9.747, 23.038], [0.208, 5.683, 15.767], [8.753, 4.795, 19.867], [10.456, 1.923, 13.993], [0.89, 6.248, 23.03], [10.118, 6.124, 19.218], [4.663, 9.383, 18.541], [8.032, 4.578, 15.813], [3.552, 7.997, 21.925], [6.135, 6.248, 23.038], [1.283, 8.532, 14.749], [8.717, 6.361, 17.796], [8.8, 7.999, 21.939], [0.833, 1.843, 18.328], [7.385, 9.749, 21.452], [7.114, 6.112, 19.276], [4.669, 6.249, 21.638], [10.248, 4.501, 23.459], [9.915, 3.606, 13.234], [2.189, 8.001, 23.404], [8.026, 10.137, 17.334], [9.916, 6.251, 21.644], [2.816, 6.404, 18.9], [6.993, 2.27, 19.165], [3.273, 1.143, 19.85], [3.555, 4.498, 21.922], [8.557, 1.052, 19.776], [2.856, 0.246, 14.607], [2.142, 2.75, 21.44], [5.417, 9.207, 16.626], [2.189, 4.494, 23.397], [7.868, 9.559, 19.338], [3.557, 0.998, 21.923], [8.803, 4.5, 21.937], [10.249, 0.999, 23.457], [9.918, 2.751, 21.645], [0.894, 9.745, 23.03], [10.078, 9.842, 18.842], [8.806, 0.999, 21.934], [2.189, 0.995, 23.394], [8.389, 2.525, 17.692], [9.69, 0.94, 17.709], [2.139, 6.254, 21.444], [10.246, 7.996, 23.461], [7.391, 2.753, 21.451], [6.015, 2.515, 17.084], [2.92, 8.912, 13.869], [2.298, 1.069, 16.493], [6.613, 8.223, 13.397], [1.572, 4.353, 16.458], [7.438, 2.877, 15.817], [4.987, 4.992, 12.747], [1.114, 7.473, 19.0], [4.775, 4.114, 17.662], [3.599, 1.52, 13.069], [10.28, 10.43, 13.652], [1.546, 9.535, 19.362], [3.513, 8.18, 19.887], [3.458, 4.508, 19.706], [8.84, 10.387, 9.948], [9.648, 5.111, 12.064], [3.695, 3.199, 14.194], [5.73, 5.98, 17.863], [8.652, 6.318, 13.502], [1.165, 2.565, 15.41], [0.304, 10.533, 16.181], [6.645, 10.574, 14.324]]}, "run_times": ["melt and quench of 2 cells with the learned potential PET-MAD, 64 runs (166 atoms): 2,047 to 6,101 s each on 4 vCPUs (AMD EPYC, Intel Xeon).", "r²SCAN relaxation, 128 runs (166 atoms): 127 to 1,337 s each on 16 vCPUs (AMD EPYC, Intel Xeon).", "HSE06 single point, 4 runs (166 atoms): 655 to 1,292 s each on 16 vCPUs (AMD EPYC, Intel Xeon)."]}